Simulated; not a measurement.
{"formula": "La12Ni6Ag", "space_group": "Im-3", "property": "orbital make-up of the electronic states", "method": {"name": "r²SCAN, with Löwdin's projections of the states", "program": "our DFT code", "known_error": "In our tests on 61 crystals, our DFT code and VASP agreed within 0.05 eV on a centre and 1 point on a share nine times in ten, but another choice of orbitals often changes a share by 10 to 60% of itself, and typically moves a centre by 0.1 eV, or by 0.3 for an early metal's d and 0.7 for a metal's p."}, "notes": ["Our DFT code projects the states on free atoms' orbitals, made orthogonal by Löwdin's method, and our own script averages over energy, so counts and shares are approximate.", "A shell's centre is the mean energy of the middle 80% of its filled states, over all its element's atoms, and its marks are the means around their 10% and 90% points. Its count includes its share of the bonds, so a formally empty shell has one too.", "Energies are from the Fermi level, and states are counted down to −12 eV, or −17 for La 5d. A shell may have gaps between its marks, so its centre is a mean and needn't be a level. Weight in a distant band can pull a mark far out, and the centre too.", "Densities of states are of both spins, and are converged to about 5%, except beside narrow peaks and in dips. Those at the Fermi level are averaged over about 0.1 eV, so beside a steep edge they take in its tail.", "The rest of the states lies in shells that aren't named, such as most elements' outer s, or in no orbital, as between the atoms. Most metals' empty p shells aren't projected on, so their neighbours' counts and shares take in part of that weight.", "The d shell of La is wide enough to take in part of the neighbours' states, so its weight in the filled states and at the Fermi level can be too high.", "The f shell of La is empty in the free atom, so its count is mixed in from other states, and its weight in the filled states and at the Fermi level depends much on the projection."], "structure": {"cell": {"a": 10.149}, "sites": [["La", "24g", 0, 0.1834, 0.3092], ["Ni", "12e", 0.127, 0, 0.5], ["Ag", "2a", 0, 0, 0]], "relaxed_in": "r²SCAN", "starting_structure": "a calculated one from the Alexandria database"}, "values": {"filled_shells": {"La 5d": {"electrons_per_atom": 2.3, "centre_eV": -1.57, "lower_mark_eV": -3.2, "upper_mark_eV": -0.3}, "La 4f": {"electrons_per_atom": 0.2, "centre_eV": -1.44, "lower_mark_eV": -2.7, "upper_mark_eV": -0.2}, "Ni 3d": {"electrons_per_atom": 8.8, "centre_eV": -2.13, "lower_mark_eV": -2.7, "upper_mark_eV": -1.4}, "Ag 4d": {"electrons_per_atom": 9.8, "centre_eV": -4.57, "lower_mark_eV": -4.6, "upper_mark_eV": -4.5}}, "states_at_the_fermi_level_per_eV_per_atom": 0.94, "mean_states_per_eV_per_atom_in_ranges_from_the_fermi_level": {"−1.5 to 0 eV": 0.87, "−0.3 to 0 eV": 0.81, "0 to 0.3 eV": 1.04, "0 to 1.5 eV": 1.29}, "shares_at_the_fermi_level_percent": {"La 5d": 68, "Ni 3d": 9, "La 4f": 7, "the rest": 16}, "states_at_the_fermi_level_per_eV_per_atom_of_its_element": {"La 5d": 1.02, "La 4f": 0.098, "Ni 3d": 0.26, "Ag 4d": 0.051}}, "ground_state": {"method": "r²SCAN", "program": "our DFT code", "energy_above_hull_meV_per_atom": 0, "magnetic_order": "none"}, "notes_on_the_results": {"notes": ["Within 1.5 eV of the Fermi level the density of states, per eV and atom and averaged over about 0.1 eV, is highest (1.62) at the upper end of that range. Within 1.5 eV of the Fermi level it is lowest (0.77) at −0.15 eV."]}, "run_times": {"this_property": ["Our DFT code, r²SCAN single point with density of states (19 atoms, 5×5×5 k-mesh, 9×9×9 k-mesh for the density of states): 63 s on 16 vCPUs (Intel Xeon)."]}}